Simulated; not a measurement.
{"formula": "VS3O9", "space_group": "Cc", "property": "infrared spectrum", "method": {"name": "r²SCAN+U (U = 1 eV on V), from the harmonic vibrations at Γ and the Born charges, with those charges from Berry phases, and with the electronic permittivity in HSE06", "program": "dft", "known_error": "In our tests of r²SCAN on 200 measured infrared and Raman lines of 41 crystals, half of the frequencies were within 1.6% and nine in ten within 7%, soft ones worst, but no intensity was compared with a measurement; none of those tests was on a magnet."}, "notes": ["In our tests HSE06's electronic permittivity was 5% below the measured one in MnO, and 7 to 25% below PBEsol+U's in four oxides.", "By symmetry, the optical modes are 37A′ + 38A″, seen in both Raman and infrared spectra.", "Only a few kinds of bond are examined in naming a mode's motion, so it may also stretch others.", "The magnetic order has less symmetry than the atoms, and the modes are averaged over its domains, so any splitting that it causes is left out.", "The lines are at their harmonic, transverse frequencies. Stability away from Γ wasn't calculated. Intensities are areas, averaged over directions and for a mole of the formula as it's written. A relative one has the largest as 100. Brackets give the direction of the field that is absorbed. Only the main shares of the kinetic energy are given.", "The remaining notes are on the crystal's structure and ground state.", "In our tests on oxides, the gap in r²SCAN with a U missed measured ones by 0.5 eV on average, and was about as often too wide as too narrow.", "r²SCAN+U can choose the wrong magnetic order, or give one to a crystal that really has none."], "caution": "Some of these results are doubtful; see the notes after them.", "structure": {"cell": {"a": 13.334, "b": 6.692, "c": 9.607, "beta": 123.07}, "sites": [["V", "4a", 0, 0.2041, 0], ["S", "4a", 0.0455, 0.3383, 0.69], ["S", "4a", 0.2701, 0.0141, 0.7723], ["S", "4a", 0.3598, 0.3688, 0.7019], ["O", "4a", 0.0391, 0.3175, 0.8369], ["O", "4a", 0.0508, 0.4529, 0.1471], ["O", "4a", 0.1562, 0.0227, 0.1167], ["O", "4a", 0.2646, 0.1447, 0.8861], ["O", "4a", 0.2402, 0.4299, 0.5831], ["O", "4a", 0.3333, 0.1731, 0.3425], ["O", "4a", 0.3556, 0.123, 0.7208], ["O", "4a", 0.4132, 0.4431, 0.8709], ["O", "4a", 0.4462, 0.388, 0.6548]], "relaxed_in": "r²SCAN+U (U = 1 eV on V)", "starting_structure": "a calculated one from the Alexandria database"}, "values": {"infrared_active_lines": 75, "strongest_line_cm-1": 1166, "its_intensity_km_per_mol": 3127, "total_intensity_km_per_mol": 11849, "highest_polar_longitudinal_frequency_cm-1": 1386, "lines": [{"frequency_cm-1": 40, "symmetry": "A″ (∥ b)", "relative_intensity": 0, "raman_active": true, "kinetic_energy": "O 73%, S 23%"}, {"frequency_cm-1": 49, "symmetry": "A′ (⊥ b)", "relative_intensity": 0, "raman_active": true, "kinetic_energy": "O 77%, S 20%", "motion": "turns S₂O₇ groups"}, {"frequency_cm-1": 51, "symmetry": "A″ (∥ b)", "relative_intensity": 0, "raman_active": true, "kinetic_energy": "O 69%, S 30%"}, {"frequency_cm-1": 67, "symmetry": "A′ (⊥ b)", "relative_intensity": 0, "raman_active": true, "kinetic_energy": "O 71%, S 28%"}, {"frequency_cm-1": 92, "symmetry": "A″ (∥ b)", "relative_intensity": 0, "raman_active": true, "kinetic_energy": "O 63%, S 33%"}, {"frequency_cm-1": 102, "symmetry": "A′ (⊥ b)", "relative_intensity": 0, "raman_active": true, "kinetic_energy": "O 51%, S 47%"}, {"frequency_cm-1": 104, "symmetry": "A″ (∥ b)", "relative_intensity": 0, "raman_active": true, "kinetic_energy": "O 90%"}, {"frequency_cm-1": 108, "symmetry": "A″ (∥ b)", "relative_intensity": 0, "raman_active": true, "kinetic_energy": "O 53%, S 38%"}, {"frequency_cm-1": 110, "symmetry": "A′ (⊥ b)", "relative_intensity": 0, "raman_active": true, "kinetic_energy": "O 66%, S 30%"}, {"frequency_cm-1": 114, "symmetry": "A′ (⊥ b)", "relative_intensity": 0, "raman_active": true, "kinetic_energy": "O 88%", "motion": "bends S₂O₇ groups"}, {"frequency_cm-1": 118, "symmetry": "A″ (∥ b)", "relative_intensity": 0, "raman_active": true, "kinetic_energy": "O 66%, S 28%"}, {"frequency_cm-1": 120, "symmetry": "A″ (∥ b)", "relative_intensity": 0, "raman_active": true, "kinetic_energy": "O 57%, S 41%"}, {"frequency_cm-1": 129, "symmetry": "A′ (⊥ b)", "relative_intensity": 0, "raman_active": true, "kinetic_energy": "O 57%, S 40%"}, {"frequency_cm-1": 141, "symmetry": "A′ (⊥ b)", "relative_intensity": 1, "raman_active": true, "kinetic_energy": "O 76%, S 16%"}, {"frequency_cm-1": 141, "symmetry": "A″ (∥ b)", "relative_intensity": 0, "raman_active": true, "kinetic_energy": "O 67%, V 17%, S 16%"}, {"frequency_cm-1": 146, "symmetry": "A′ (⊥ b)", "relative_intensity": 9, "raman_active": true, "kinetic_energy": "O 53%, S 38%", "motion": "shifts SO₂ groups"}, {"frequency_cm-1": 158, "symmetry": "A″ (∥ b)", "relative_intensity": 0, "raman_active": true, "kinetic_energy": "O 76%, S 21%"}, {"frequency_cm-1": 165, "symmetry": "A′ (⊥ b)", "relative_intensity": 10, "raman_active": true, "kinetic_energy": "O 72%, S 19%"}, {"frequency_cm-1": 168, "symmetry": "A″ (∥ b)", "relative_intensity": 0, "raman_active": true, "kinetic_energy": "O 75%, S 17%"}, {"frequency_cm-1": 179, "symmetry": "A′ (⊥ b)", "relative_intensity": 4, "raman_active": true, "kinetic_energy": "O 80%"}, {"frequency_cm-1": 185, "symmetry": "A″ (∥ b)", "relative_intensity": 2, "raman_active": true, "kinetic_energy": "O 62%, S 33%"}, {"frequency_cm-1": 195, "symmetry": "A′ (⊥ b)", "relative_intensity": 0, "raman_active": true, "kinetic_energy": "O 77%"}, {"frequency_cm-1": 210, "symmetry": "A″ (∥ b)", "relative_intensity": 0, "raman_active": true, "kinetic_energy": "O 62%, V 26%"}, {"frequency_cm-1": 228, "symmetry": "A′ (⊥ b)", "relative_intensity": 2, "raman_active": true, "kinetic_energy": "O 84%"}, {"frequency_cm-1": 235, "symmetry": "A″ (∥ b)", "relative_intensity": 0, "raman_active": true, "kinetic_energy": "O 90%"}, {"frequency_cm-1": 244, "symmetry": "A′ (⊥ b)", "relative_intensity": 12, "raman_active": true, "kinetic_energy": "O 53%, V 35%"}, {"frequency_cm-1": 247, "symmetry": "A″ (∥ b)", "relative_intensity": 0, "raman_active": true, "kinetic_energy": "O 77%"}, {"frequency_cm-1": 254, "symmetry": "A′ (⊥ b)", "relative_intensity": 0, "raman_active": true, "kinetic_energy": "O 82%", "motion": "turns SO₂ groups"}, {"frequency_cm-1": 277, "symmetry": "A″ (∥ b)", "relative_intensity": 2, "raman_active": true, "kinetic_energy": "V 51%, O 43%"}, {"frequency_cm-1": 303, "symmetry": "A′ (⊥ b)", "relative_intensity": 1, "raman_active": true, "kinetic_energy": "V 61%, O 31%", "motion": "stretches V–O"}, {"frequency_cm-1": 307, "symmetry": "A″ (∥ b)", "relative_intensity": 2, "raman_active": true, "kinetic_energy": "O 60%, V 35%"}, {"frequency_cm-1": 311, "symmetry": "A′ (⊥ b)", "relative_intensity": 6, "raman_active": true, "kinetic_energy": "V 50%, O 47%"}, {"frequency_cm-1": 314, "symmetry": "A″ (∥ b)", "relative_intensity": 4, "raman_active": true, "kinetic_energy": "V 56%, O 33%", "motion": "stretches V–O"}, {"frequency_cm-1": 336, "symmetry": "A′ (⊥ b)", "relative_intensity": 1, "raman_active": true, "kinetic_energy": "O 82%", "motion": "bends S₂O₇ groups"}, {"frequency_cm-1": 337, "symmetry": "A″ (∥ b)", "relative_intensity": 0, "raman_active": true, "kinetic_energy": "O 87%", "motion": "bends S₂O₇ groups"}, {"frequency_cm-1": 341, "symmetry": "A′ (⊥ b)", "relative_intensity": 0, "raman_active": true, "kinetic_energy": "O 89%", "motion": "bends S₂O₇ groups"}, {"frequency_cm-1": 345, "symmetry": "A″ (∥ b)", "relative_intensity": 0, "raman_active": true, "kinetic_energy": "O 77%, V 16%", "motion": "bends S₂O₇ groups"}, {"frequency_cm-1": 375, "symmetry": "A″ (∥ b)", "relative_intensity": 0, "raman_active": true, "kinetic_energy": "O 82%", "motion": "bends S₂O₇ groups"}, {"frequency_cm-1": 387, "symmetry": "A′ (⊥ b)", "relative_intensity": 0, "raman_active": true, "kinetic_energy": "O 78%", "motion": "bends S₂O₇ groups"}, {"frequency_cm-1": 442, "symmetry": "A′ (⊥ b)", "relative_intensity": 2, "raman_active": true, "kinetic_energy": "O 97%", "motion": "bends S₂O₇ groups"}, {"frequency_cm-1": 442, "symmetry": "A″ (∥ b)", "relative_intensity": 0, "raman_active": true, "kinetic_energy": "O 96%", "motion": "bends S₂O₇ groups"}, {"frequency_cm-1": 489, "symmetry": "A″ (∥ b)", "relative_intensity": 1, "raman_active": true, "kinetic_energy": "O 73%, S 25%", "motion": "bends SO₂ groups"}, {"frequency_cm-1": 492, "symmetry": "A′ (⊥ b)", "relative_intensity": 2, "raman_active": true, "kinetic_energy": "O 68%, S 29%", "motion": "bends SO₂ groups"}, {"frequency_cm-1": 494, "symmetry": "A′ (⊥ b)", "relative_intensity": 2, "raman_active": true, "kinetic_energy": "O 87%", "motion": "bends S₂O₇ groups"}, {"frequency_cm-1": 495, "symmetry": "A″ (∥ b)", "relative_intensity": 0, "raman_active": true, "kinetic_energy": "O 84%", "motion": "bends S₂O₇ groups"}, {"frequency_cm-1": 515, "symmetry": "A′ (⊥ b)", "relative_intensity": 7, "raman_active": true, "kinetic_energy": "O 54%, S 46%", "motion": "bends S₂O₇ groups"}, {"frequency_cm-1": 519, "symmetry": "A″ (∥ b)", "relative_intensity": 11, "raman_active": true, "kinetic_energy": "O 54%, S 45%", "motion": "bends S₂O₇ groups"}, {"frequency_cm-1": 552, "symmetry": "A″ (∥ b)", "relative_intensity": 0, "raman_active": true, "kinetic_energy": "O 75%, S 24%", "motion": "bends S₂O₇ groups"}, {"frequency_cm-1": 554, "symmetry": "A′ (⊥ b)", "relative_intensity": 0, "raman_active": true, "kinetic_energy": "O 74%, S 24%", "motion": "bends S₂O₇ groups"}, {"frequency_cm-1": 581, "symmetry": "A′ (⊥ b)", "relative_intensity": 4, "raman_active": true, "kinetic_energy": "O 69%, S 29%", "motion": "bends S₂O₇ groups"}, {"frequency_cm-1": 585, "symmetry": "A″ (∥ b)", "relative_intensity": 12, "raman_active": true, "kinetic_energy": "O 67%, S 29%", "motion": "bends S₂O₇ groups"}, {"frequency_cm-1": 588, "symmetry": "A′ (⊥ b)", "relative_intensity": 3, "raman_active": true, "kinetic_energy": "O 74%, S 23%", "motion": "bends S₂O₇ groups"}, {"frequency_cm-1": 593, "symmetry": "A″ (∥ b)", "relative_intensity": 1, "raman_active": true, "kinetic_energy": "O 77%, S 22%", "motion": "bends S₂O₇ groups"}, {"frequency_cm-1": 661, "symmetry": "A′ (⊥ b)", "relative_intensity": 0, "raman_active": true, "kinetic_energy": "O 76%, S 23%", "motion": "bends S₂O₇ groups"}, {"frequency_cm-1": 661, "symmetry": "A″ (∥ b)", "relative_intensity": 0, "raman_active": true, "kinetic_energy": "O 77%, S 22%", "motion": "bends S₂O₇ groups"}, {"frequency_cm-1": 696, "symmetry": "A′ (⊥ b)", "relative_intensity": 6, "raman_active": true, "kinetic_energy": "O 94%", "motion": "stretches S–O antisymmetrically"}, {"frequency_cm-1": 698, "symmetry": "A″ (∥ b)", "relative_intensity": 15, "raman_active": true, "kinetic_energy": "O 91%", "motion": "stretches S–O antisymmetrically"}, {"frequency_cm-1": 724, "symmetry": "A′ (⊥ b)", "relative_intensity": 4, "raman_active": true, "kinetic_energy": "O 51%, S 49%", "motion": "stretches S–O symmetrically"}, {"frequency_cm-1": 732, "symmetry": "A″ (∥ b)", "relative_intensity": 0, "raman_active": true, "kinetic_energy": "O 52%, S 47%", "motion": "stretches S–O"}, {"frequency_cm-1": 971, "symmetry": "A″ (∥ b)", "relative_intensity": 2, "raman_active": true, "kinetic_energy": "O 76%, S 24%", "motion": "stretches S–O symmetrically"}, {"frequency_cm-1": 1006, "symmetry": "A′ (⊥ b)", "relative_intensity": 16, "raman_active": true, "kinetic_energy": "O 77%, S 23%", "motion": "stretches S–O symmetrically"}, {"frequency_cm-1": 1058, "symmetry": "A″ (∥ b)", "relative_intensity": 9, "raman_active": true, "kinetic_energy": "O 96%", "motion": "stretches S–O symmetrically"}, {"frequency_cm-1": 1059, "symmetry": "A′ (⊥ b)", "relative_intensity": 4, "raman_active": true, "kinetic_energy": "O 96%", "motion": "stretches S–O symmetrically"}, {"frequency_cm-1": 1111, "symmetry": "A″ (∥ b)", "relative_intensity": 0, "raman_active": true, "kinetic_energy": "O 84%, S 16%", "motion": "stretches S–O symmetrically"}, {"frequency_cm-1": 1119, "symmetry": "A′ (⊥ b)", "relative_intensity": 0, "raman_active": true, "kinetic_energy": "O 85%", "motion": "stretches S–O symmetrically"}, {"frequency_cm-1": 1166, "symmetry": "A′ (⊥ b)", "relative_intensity": 100, "raman_active": true, "kinetic_energy": "O 57%, S 43%", "motion": "stretches S–O antisymmetrically"}, {"frequency_cm-1": 1190, "symmetry": "A′ (⊥ b)", "relative_intensity": 17, "raman_active": true, "kinetic_energy": "O 58%, S 42%", "motion": "stretches S–O antisymmetrically"}, {"frequency_cm-1": 1190, "symmetry": "A″ (∥ b)", "relative_intensity": 3, "raman_active": true, "kinetic_energy": "O 59%, S 41%", "motion": "stretches S–O antisymmetrically"}, {"frequency_cm-1": 1199, "symmetry": "A″ (∥ b)", "relative_intensity": 4, "raman_active": true, "kinetic_energy": "O 58%, S 42%", "motion": "stretches S–O antisymmetrically"}, {"frequency_cm-1": 1204, "symmetry": "A′ (⊥ b)", "relative_intensity": 30, "raman_active": true, "kinetic_energy": "O 57%, S 43%", "motion": "stretches S–O antisymmetrically"}, {"frequency_cm-1": 1216, "symmetry": "A″ (∥ b)", "relative_intensity": 8, "raman_active": true, "kinetic_energy": "O 58%, S 42%", "motion": "stretches S–O antisymmetrically"}, {"frequency_cm-1": 1292, "symmetry": "A′ (⊥ b)", "relative_intensity": 8, "raman_active": true, "kinetic_energy": "O 56%, S 44%", "motion": "stretches S–O antisymmetrically"}, {"frequency_cm-1": 1304, "symmetry": "A″ (∥ b)", "relative_intensity": 19, "raman_active": true, "kinetic_energy": "O 56%, S 44%", "motion": "stretches S–O antisymmetrically"}, {"frequency_cm-1": 1352, "symmetry": "A′ (⊥ b)", "relative_intensity": 20, "raman_active": true, "kinetic_energy": "O 56%, S 44%", "motion": "stretches S–O antisymmetrically"}, {"frequency_cm-1": 1354, "symmetry": "A″ (∥ b)", "relative_intensity": 0, "raman_active": true, "kinetic_energy": "O 56%, S 44%", "motion": "stretches S–O antisymmetrically"}]}, "ground_state": {"method": "r²SCAN+U", "program": "dft", "energy_above_hull_meV_per_atom": 89, "magnetic_order": "antiferromagnetic"}, "notes_on_the_results": {"notes": ["For one entry of the Born tensor of the site O2, r²SCAN+U gives 3.71 e and HSE06 gives 9.27 e. So large a difference is rare in our runs, and either calculation's Born charges may be far off, as may any figure that rests on them.", "The Born charges, as means over directions and each element's atoms, are 1.15 for V, 3.16 for S and −1.18 for O. A line's dipole needn't follow from the mean Born charges, since their principal values run from −2.02 to 3.12 for V, from 0.63 to 6.72 for S and from −5.06 to 3.79 for O."]}, "run_times": {"this_property": ["r²SCAN+U finite-difference Γ-point phonons with their ground state (52 atoms, 48 k-points, spin-polarised): 4.2 h on 16 vCPUs (Intel Xeon).", "r²SCAN+U single point with Berry-phase polarisation, 157 runs (52 atoms, 75 k-points, spin-polarised): 96 s to 11 min each on 16 vCPUs, summing to 10 h.", "HSE06 single point (52 atoms, 12 k-points, spin-polarised): 3.6 min on 16 vCPUs (Intel Xeon).", "HSE06 DFPT permittivity and Born charges with their ground state (52 atoms, 12 k-points, further k-points of its own for the field's response, spin-polarised): 37 min on 32 vCPUs (Intel Xeon).", "Together these used 253 vCPU-hours."]}}